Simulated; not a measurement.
{"formula": "Fe5IrPt2", "space_group": "I4/mmm", "property": "optical response and colour of a metal", "method": {"name": "r²SCAN", "program": "dft", "known_error": "In our tests on 21 metals, its reflectance near 633 nm missed the measured one by 4 percentage points in the median, but by 19 to 28 in copper, TiN and AuAl₂, and in an earlier test by 38 in VN."}, "notes": ["The spectrum is that of independent particles, without local fields or spin–orbit coupling. The free electrons' damping isn't calculated, but taken as 0.1 eV. The transitions between bands are smeared by 0.1 eV, and their lifetimes, which would smooth peaks and dips, are left out.", "A reflectance is a flat surface's at normal incidence, and the colour is that of its mirror reflection in daylight. They and ε are means over polarisations. The film is free-standing and has that mean ε, and the sunlight is AM1.5G. The sphere is far smaller than the wavelength, and a value for a range is a mean over photon energy. The dip is the lowest clear local minimum from 390 to 750 nm, and its place is only rough.", "These are the figures of the magnetic order that is given, and can change much with that order. The plasma energy and colour can be far off if the moments are false.", "The lowest plasmon is taken as the first energy at which ε₁ rises through zero with an ε₂ under 2, or under 5 if that zero is sharp. The strongest peak of energy loss can lie far higher. Over 8 eV ε₁ often grazes zero, so the plasmon can be many eV wide, and another zero could have counted. Its energy hasn't been tested against measurement.", "The remaining notes are on the crystal's structure and ground state.", "r²SCAN puts the magnetic metals Cr, Fe and Co too low in energy beside many of their compounds, so one that has been made can seem unstable, most of all where that element is among its competing phases.", "The magnetic orders were compared without spin–orbit coupling, which is strong on Ir, and can change which is lowest.", "r²SCAN can give a metal moments that are too large, or that the real one lacks, and can choose the wrong order."], "values": {"unscreened_plasma_energy_of_free_electrons_eV": 5.56, "least_unscreened_plasma_energy_over_polarisations_eV": 5.31, "polarisation_of_plasmon_and_onset": "along c", "lowest_plasmon_eV": 22.82, "interband_onset_eV": null, "reflectance_percent": {"450 nm": 52, "550 nm": 56, "633 nm": 57, "650 nm": 57}, "permittivity_at_633_nm": {"ε1": -1.6, "ε2": 22}, "dip_in_reflectance": {"wavelength_nm": 440, "reflectance_percent": 52}, "interband_ε2": {"0.5 eV": 53, "0.75 eV": 34, "1 eV": 31, "1.25 eV": 26, "1.5 eV": 23, "2 eV": 21, "3 eV": 18, "5 eV": 6.9}, "plasmonic_quality_−ε1/ε2_at_633_nm": 0.07, "colour_CIELAB": {"L*": 79, "a*": -1, "b*": 3, "C*": 3}, "sunlight_absorbed_by_an_opaque_piece_percent": 38, "daylight_through_a_10_nm_film_percent": 21, "width_of_hyperbolic_range_eV": 0.0, "absorption_of_a_small_sphere_in_water_um2_per_um3": {"400 to 700 nm": 13, "700 to 1350 nm": 5.1}, "mean_interband_ε2_from_800_to_2500_nm": 31}, "structure": {"cell": {"a": 5.665, "c": 6.721}, "sites": [["Fe", "2a", 0, 0, 0], ["Fe", "8f", 0.25, 0.25, 0.25], ["Ir", "2b", 0, 0, 0.5], ["Pt", "4c", 0, 0.5, 0]], "relaxed_in": "r²SCAN", "starting_structure": "a calculated one from the Alexandria database"}, "ground_state": {"method": "r²SCAN", "program": "dft", "energy_above_hull_meV_per_atom": 54, "magnetic_order": "ferromagnetic"}, "notes_on_the_results": {"notes": ["The free electrons' plasma energy is 5.56 eV (5.3 across c and 6.0 along c). The plasmon is given for light polarised along c, where the crystal conducts best. That polarisation's ε₁ first rises through zero at 2.61 eV, but with an ε₂ of 17 that is too damped to count as a plasmon. The lowest zero that is sharp, or has little loss, is the plasmon at 22.82 eV.", "For light polarised along c, the ε₂ of the transitions between bands is already over 1 at 0.3 eV, the lowest energy that is looked at, so no onset is given. A clear window, in which it stays under 1 just above the plasmon, is looked for only where the plasmon lies under 5 eV.", "The absorption of a small sphere of it in water has no strong, clear peak between 0.5 and 5 eV, but rises to 77 μm² per μm³ by 5 eV. The sphere's plasmon needs ε₁ near −3.5 and a small ε₂.", "From 2.61 eV to 3.03 eV, ε₁ is negative for one polarisation and positive for another, and that is the widest of several such stretches. But to count as hyperbolic it has to be larger in size than ε₂ in both, and no such range is 0.05 eV wide. Within that stretch it comes nearest at 2.93 eV, where ε is −1.7 + 17i across c and 1.9 + 19i along c."]}, "run_times": {"this_property": ["r²SCAN single point with independent-particle optics (8 atoms, 864 k-points, 152 bands, k·p interpolation between the k-points, spin-polarised): 4.1 min on 4 vCPUs (AMD EPYC)."]}}